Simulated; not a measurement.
{"formula": "RhIrAl2", "space_group": "Fm-3m", "property": "optical response and colour of a metal", "method": {"name": "r²SCAN", "program": "dft", "known_error": "In our tests on 21 metals, its reflectance near 633 nm missed the measured one by 4 percentage points in the median, but by 19 to 28 in copper, TiN and AuAl₂, and in an earlier test by 38 in VN."}, "notes": ["The spectrum is that of independent particles, without local fields or spin–orbit coupling. The free electrons' damping isn't calculated, but taken as 0.1 eV. The transitions between bands are smeared by 0.1 eV, and their lifetimes, which would smooth peaks and dips, are left out.", "A reflectance is a flat surface's at normal incidence, and the colour is that of its mirror reflection in daylight. They and ε are means over polarisations. The film is free-standing and has that mean ε, and the sunlight is AM1.5G. The sphere is far smaller than the wavelength, and a value for a range is a mean over photon energy.", "The lowest plasmon is taken as the first energy at which ε₁ rises through zero with an ε₂ under 2, or under 5 if that zero is sharp. The strongest peak of energy loss can lie far higher. Over 8 eV ε₁ often grazes zero, so the plasmon can be many eV wide, and another zero could have counted. Its energy hasn't been tested against measurement."], "values": {"unscreened_plasma_energy_of_free_electrons_eV": 4.73, "lowest_plasmon_eV": 20.16, "interband_onset_eV": null, "reflectance_percent": {"450 nm": 42, "550 nm": 45, "633 nm": 49, "650 nm": 50}, "permittivity_at_633_nm": {"ε1": 0.42, "ε2": 15}, "interband_ε2": {"0.5 eV": 23, "0.75 eV": 27, "1 eV": 26, "1.25 eV": 23, "1.5 eV": 20, "2 eV": 15, "3 eV": 11, "5 eV": 6.1}, "colour_CIELAB": {"L*": 73, "a*": 2, "b*": 4, "C*": 5}, "sunlight_absorbed_by_an_opaque_piece_percent": 47, "daylight_through_a_10_nm_film_percent": 32, "absorption_of_a_small_sphere_in_water_um2_per_um3": {"400 to 700 nm": 17, "700 to 1350 nm": 6.6}, "mean_interband_ε2_from_800_to_2500_nm": 24}, "structure": {"cell": {"a": 5.973}, "sites": [["Rh", "4a", 0, 0, 0], ["Ir", "4b", 0.5, 0.5, 0.5], ["Al", "8c", 0.25, 0.25, 0.25]], "relaxed_in": "r²SCAN", "starting_structure": "a calculated one from the Materials Project"}, "ground_state": {"method": "r²SCAN", "program": "dft", "energy_above_hull_meV_per_atom": 0, "magnetic_order": "none"}, "notes_on_the_results": {"notes": ["The DFT code found the electrons' ground state again for the spectrum, with its own PAW datasets, at the structure that an earlier build had relaxed. The spectrum's ε₁ includes, at each photon energy, the part from the empty bands above those that are summed, and from the atoms' cores where their datasets allow that.", "The mean ε₁ first rises through zero at 1.83 eV, but with an ε₂ of 16 that is too damped to count as a plasmon. The lowest zero that is sharp, or has little loss, is the plasmon at 20.16 eV.", "Up to 8 eV, the mean ε₂ of the transitions between bands has local peaks of 27 at 0.8 eV and 10 at 7.0 eV. It is already over 1 at 0.3 eV, the lowest energy that is looked at, so no onset is given. A clear window, in which it stays under 1 just above the plasmon, is looked for only where the plasmon lies under 5 eV.", "The absorption of a small sphere of it in water has no strong, clear peak between 0.5 and 5 eV, but rises to 60 μm² per μm³ by 5 eV. The sphere's plasmon needs ε₁ near −3.5 and a small ε₂."]}, "run_times": {"this_property": ["r²SCAN single point with independent-particle optics (4 atoms, 10×10×10 k-mesh, 29 empty bands, k·p interpolation between the k-points): 8 s on 16 vCPUs (Intel Xeon)."]}}